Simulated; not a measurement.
{"formula": "NiMoO4", "space_group": "P2_1/c", "property": "orbital make-up of the electronic states", "method": {"name": "r²SCAN+U (U = 2.4 eV on Ni and 2.7 eV on Mo), with Löwdin's projections of the states", "program": "our DFT code", "known_error": "In our tests on eleven compounds of Cr to Ni, VASP's U, which acts on other orbitals than our DFT code's, gave the d states 1 to 9 points more of the valence edge, in one made the lowest empty state another band's, and moved the d states' centre up by up to 0.4 eV and the anion's p down by up to 0.6 in the five where those were compared, while another choice of orbitals often changes a share by 10 to 60% of itself."}, "notes": ["Our DFT code projects the states on free atoms' orbitals, made orthogonal by Löwdin's method, and our own script averages over energy, so counts and shares are approximate.", "A shell's centre is the mean energy of the middle 80% of its filled states, over all its element's atoms, and its marks are the means around their 10% and 90% points. Its count includes its share of the bonds, so a formally empty shell has one too.", "What a shell has below the lowest energy that is counted, as in the 2s bands of N, O and F, is left out, so its count can be short.", "Energies are from the valence-band top, and states are counted down to −12 eV. A shell may have gaps between its marks, so its centre is a mean and needn't be a level. Weight in a distant band can pull a mark far out, and the centre too.", "The U lowers the filled states of the shell that it acts on and raises the empty ones, so these figures depend on its size.", "The shares of the highest filled and the lowest empty state are means over any states that are degenerate with them. Those within 0.3 eV can differ, since a flatter band nearby can outweigh that state.", "The rest of the states lies in shells that aren't named, such as most elements' outer s, or in no orbital, as between the atoms. Most metals' empty p shells aren't projected on, so their neighbours' counts and shares take in part of that weight.", "The remaining notes are on the crystal's structure and ground state.", "In our tests on oxides of divalent Mn or Ni, the gap in r²SCAN with a U was mostly too narrow, by up to 1.8 eV.", "r²SCAN+U can choose the wrong magnetic order, or give one to a crystal that really has none."], "structure": {"cell": {"a": 5.32, "b": 8.564, "c": 7.988, "beta": 123.09}, "sites": [["Ni", "4e", 0.173, 0.0509, 0.4003], ["Mo", "4e", 0.3414, 0.6803, 0.5982], ["O", "4e", 0.1069, 0.6498, 0.0326], ["O", "4e", 0.176, 0.5551, 0.391], ["O", "4e", 0.3162, 0.2479, 0.8504], ["O", "4e", 0.413, 0.5785, 0.8188]], "relaxed_in": "r²SCAN+U (U = 2.4 eV on Ni and 2.7 eV on Mo)", "starting_structure": "a calculated one from the Alexandria database"}, "values": {"filled_shells": {"Ni 3d": {"electrons_per_atom": 8.1, "centre_eV": -2.35, "lower_mark_eV": -5.1, "upper_mark_eV": -0.6}, "Mo 4d": {"electrons_per_atom": 3.4, "centre_eV": -4.02, "lower_mark_eV": -5.4, "upper_mark_eV": -1.9}, "O 2p": {"electrons_per_atom": 4.8, "centre_eV": -2.59, "lower_mark_eV": -5.1, "upper_mark_eV": -0.5}}, "shares_within_0.3_eV_of_the_valence_band_top_percent": {"O 2p": 71, "Ni 3d": 25, "Mo 4d": 2, "the rest": 2}, "shares_within_0.3_eV_of_the_conduction_band_bottom_percent": {"Mo 4d": 38, "Ni 3d": 36, "O 2p": 20, "the rest": 6}, "shares_of_the_highest_filled_state_percent": {"O 2p": 77, "Ni 3d": 21, "Mo 4d": 1, "the rest": 2}, "shares_of_the_lowest_empty_state_percent": {"Ni 3d": 38, "Mo 4d": 38, "O 2p": 18, "the rest": 7}}, "ground_state": {"method": "r²SCAN+U", "program": "our DFT code", "energy_above_hull_meV_per_atom": 30, "magnetic_order": "antiferromagnetic"}, "notes_on_the_results": {"notes": ["The remaining notes are on the crystal's structure and ground state.", "The crystal lies 30 meV per atom above another structure of this formula, one from the Materials Project in space group P2/c."]}, "run_times": {"this_property": ["Our DFT code, r²SCAN+U single point with density of states (48 atoms, 36 k-points, 441-point k-mesh for the density of states, spin-polarised): 15 min on 16 vCPUs (AMD EPYC)."]}}